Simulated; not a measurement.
{"formula": "La3Y2Mg3", "space_group": "Immm", "property": "magnetic ground state among collinear orders", "method": {"name": "r²SCAN", "program": "dft", "known_error": "On metals with no moment on V to Ni or in an f shell in our tests, it told rightly whether a magnet has a net moment or is an antiferromagnet in 4 of 7, gave moments to 7 of 18 that have no magnetic order, and made weak magnets' moments several times too large. Its competing phases and elements may have used any of our builds. Put on one zero, their energies agreed within 0.13 meV per atom in nine of ten, but about one magnetic run in fifty ended in another state."}, "notes": ["The moments are spins alone, and a site's is that within a sphere whose radius is about 0.4 of its atom's shortest bond.", "A label such as La2 counts that element's sites, in the structure's order.", "The polarisation is averaged over about 0.1 eV."], "caution": "Some of these results are doubtful; see the notes after them.", "values": {"magnetic_order": "ferromagnetic", "kind_of_order_is_decided_in_this_method": false, "net_moment_μB_per_formula_unit": 0.86, "magnetisation_T": 0.039, "site_moments_μB": {"La2": 0.1, "Y": 0.09}, "spin_polarisation_at_fermi_level_percent": 2, "list_of_orders": [{"order": "parallel spins", "energy_meV_per_magnetic_atom": 0}, {"order": "no moments", "energy_meV_per_magnetic_atom": 1.3}]}, "structure": {"cell": {"a": 3.858, "b": 5.723, "c": 23.122}, "sites": [["La", "2a", 0, 0, 0], ["La", "4j", 0.5, 0, 0.3744], ["Y", "4i", 0, 0, 0.2352], ["Mg", "2c", 0.5, 0.5, 0], ["Mg", "4j", 0.5, 0, 0.1217]], "relaxed_in": "r²SCAN", "starting_structure": "a calculated one from the Alexandria database"}, "ground_state": {"method": "r²SCAN", "program": "dft", "energy_above_hull_meV_per_atom": 24}, "notes_on_the_results": {"notes": ["By their coarse meshes of k-points, the list's energies can be several meV off.", "The magnetic order is undecided, since the lowest states are too close to rank with confidence. One of them has no moments, and the values are for another. DFT often gives a metal weak moments that the real one lacks, so this one's may not be real.", "No state is clearly lower than this one, of those found from seven collinear starts. The list's distances and energies, per magnetic atom, are from rougher runs with fewer k-points, on the structure relaxed from parallel spins. With the two compared states relaxed and with the full k-points, the best other state lies 1.1 meV per magnetic atom higher. One rougher run, whose opposed spins are slight within the atomic spheres, ended 0.6 meV per magnetic atom below parallel spins, and isn't counted among the other states. The atoms that count as magnetic here are 2/3 of the La and all of the Y."]}}